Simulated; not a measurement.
{"formula": "Ba2La2O5", "space_group": "Pnma", "property": "electric field gradients and quadrupole couplings", "method": {"name": "r²SCAN", "program": "dft", "known_error": "In our tests on 74 crystals, 83 quadrupole couplings of various elements lay typically 10% from the measured ones, and within 25% four times in five, though small ones can be far off."}, "notes": ["The gradients are for atoms at rest. Vzz is the tensor's principal value of largest size. A coupling is the size of eQVzz/h, for the isotope's tabulated quadrupole moment Q (Stone, IAEA, INDC(NDS)-0833, 2021). A site's number counts its element's sites in the structure's order.", "The remaining notes are on the crystal's structure and ground state.", "The gap in r²SCAN is typically 20 to 30% too narrow, by our tests."], "caution": "Some of these results are doubtful; see the notes after them.", "values": {"sites": {"Ba": {"Vzz_1e21_V_per_m2": 11.0, "asymmetry": 0.9, "isotope": "137Ba", "quadrupole_coupling_size_MHz": 62.6, "highest_NQR_line_MHz": 35.3}, "La1": {"Vzz_1e21_V_per_m2": 11.5, "asymmetry": 0.57, "Vzz_axis": "at 83° to its shortest bond (to O)", "isotope": "139La", "quadrupole_coupling_size_MHz": 57.5, "highest_NQR_line_MHz": 11.9}, "La2": {"Vzz_1e21_V_per_m2": 10.8, "asymmetry": 0.09, "Vzz_axis": "towards a neighbouring O", "isotope": "139La", "quadrupole_coupling_size_MHz": 53.8, "highest_NQR_line_MHz": 11.5}, "O1": {"Vzz_1e21_V_per_m2": 1.32, "asymmetry": 0.31, "isotope": "17O", "quadrupole_coupling_size_MHz": 0.816, "highest_NQR_line_MHz": 0.24}, "O2": {"Vzz_1e21_V_per_m2": -1.86, "asymmetry": 0.55, "isotope": "17O", "quadrupole_coupling_size_MHz": 1.15, "highest_NQR_line_MHz": 0.328}, "O3": {"Vzz_1e21_V_per_m2": -3.23, "asymmetry": 0.37, "isotope": "17O", "quadrupole_coupling_size_MHz": 2.0, "highest_NQR_line_MHz": 0.584}}}, "structure": {"cell": {"a": 6.579, "b": 17.229, "c": 6.58}, "sites": [["Ba", "8d", 0.0437, 0.1115, 0.4847], ["La", "4a", 0, 0, 0], ["La", "4c", 0.0596, 0.25, 0.9545], ["O", "4c", 0.4094, 0.25, 0.8643], ["O", "8d", 0.0501, 0.6396, 0.8991], ["O", "8d", 0.2044, 0.5255, 0.2956]], "relaxed_in": "r²SCAN", "starting_structure": "a calculated one from the Alexandria database"}, "ground_state": {"method": "r²SCAN", "program": "dft", "energy_above_hull_meV_per_atom": 70, "magnetic_order": "none"}, "notes_on_the_results": {"notes": ["Where the asymmetry is near 1, Vzz's sign and axis say little.", "The remaining notes are on the crystal's structure and ground state.", "Another structure of this formula, one built by analogy in space group Pbam, lies 12 meV per atom below the crystal."]}, "run_times": {"this_property": ["r²SCAN single point with electric field gradients (36 atoms, 60 k-points): 19 s on 16 vCPUs (AMD EPYC)."]}}